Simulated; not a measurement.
{"material": "amorphous Y₀.₈Si₀.₂O₁.₆ on InGaSb₂", "family": "amorphous insulators on silicon, germanium and other cubic channels", "design": {"channel": "InGaSb2", "host": "Y", "guest": "Si", "share": 0.2, "nitrogen": 0}, "what": "one periodic stack of amorphous Y₀.₈Si₀.₂O₁.₆ and InGaSb₂(001), with two interfaces", "formula": "Ga24In24Y52O116Sb40Si13", "method": "A stack is periodic, with two abrupt interfaces on InGaSb₂(001), and has no native oxide, interlayer, hydrogen or fixed charge. Both of the channel's faces end in Ga and In. The insulator has just enough extra anions to take the electrons of the faces' cut bonds. The channel is an unstrained, ordered cell of eight atoms, and not a random alloy. The insulator was melted and quenched between the faces by the learned potential PET-MAD, with every mass set to 25 u, under restraints that keep the channel whole, its back bonds free of anions, the anions apart and the film unpolarised. Then r²SCAN relaxed it for up to about eight steps at one k-point, with the channel's inner planes held, and lined up the two sides by the potentials at their atoms. The insulator's edges are medians over 6 cells of the glass alone, which PET-MAD quenched and r²SCAN relaxed. They are from PBE0 with 1/ε∞ of exact exchange, in one snapshot of PET-MAD's zero-point and 300 K vibrations. The channel's edges are HSE06's at r²SCAN's lattice, with the valence edge raised as spin–orbit coupling raises r²SCAN's. The code is our DFT code, but for the channel's lattice and spin–orbit shift and the glass's ε∞, which are VASP's.", "check_against_measurements": {"summary": "This method failed its check, against internal photoemission from one group on 12 channels and photoemission from seven groups on silicon. Between channels, a change in the insulator's conduction edge over the channel's valence edge was 0.68 eV off (root mean square), where 0.5 was allowed and predicting no change gives 0.70. A change of insulator was 0.69 eV off for electrons, against 0.64, and 0.87 for holes, against 0.92. Without silica, both were about twice as far off as predicting no change. Against internal photoemission, the conduction edges of insulators other than silica lay 0.5 eV too low on silicon, on average, and 0.5 eV too high on germanium. Barriers for holes were 0.7 eV too high on average, and Al₂O₃'s and HfO₂'s on silicon 0.9 to 2.3 eV too high. Nine of the alloy channels weren't compared, SiGe among them. The channel's gap, which the barrier for electrons subtracts, is unchecked, as are the density, the permittivity and the bonds.", "properties": {}}, "caveats": ["The potential feels no long-range field, and it sets where the ions near the interface end up, and so the interface's dipole. Melting eight pairs again in r²SCAN moved their mean barriers by up to 0.7 eV, and the standard errors leave that out.", "A stack has a gap if r²SCAN gives it over 0.3 eV at its one k-point. The others are averaged in, and the mean is unsound if they are the majority.", "By our own rule, a cell is partly crystallised if its cations' strongest Bragg peak is over half a perfect crystal's. Glassy ones have 0.15 to 0.4 of it, and some lie between.", "The hybrid's gaps of these glasses can miss those of real films by about 2 eV either way. Silica's is 9.9 eV against a measured 8.9 (Afanas'ev and Stesmans, 2000)."], "caution": "Some of these results are doubtful; see the notes after them.", "this_stack": {"electron_barrier_ev": 3.424, "hole_barrier_ev": 2.727, "r2scan_gap_at_one_k_point_ev": 0.832}, "mean_of_all_stacks": {"electron_barrier_ev": 3.152, "hole_barrier_ev": 2.999, "percent_with_a_gap": 100.0}, "partly_crystallised": false, "strongest_bragg_peak_of_the_cations": 0.172, "mean_atom_of_the_channel_faces": {"bonds_to_insulator_anions": 2.125, "bonds_to_insulator_cations": 0.0, "bonds_along_the_face": 0.0, "share_with_under_four_bonds": 0.062}, "largest_force_left_ev_angstrom": 0.058, "quench_ps": 13.8, "structure_from_learned_potential": {"lattice_angstrom": [[12.697, 0.0, 0.0], [0.0, 12.697, 0.0], [0.0, 0.0, 33.748]], "sites_fractional": [["Ga", 0.0282, 0.0093, 0.4728], ["In", 0.3317, 0.2799, 0.4809], ["Ga", 0.0367, 0.5001, 0.4598], ["In", 0.2337, 0.7293, 0.4691], ["Ga", 0.536, 0.0132, 0.4573], ["In", 0.7379, 0.2144, 0.4829], ["Ga", 0.5186, 0.5015, 0.4942], ["In", 0.7124, 0.6897, 0.4811], ["Sb", 0.1467, 0.3583, 0.4201], ["Sb", 0.3939, 0.1356, 0.4199], ["Sb", 0.1147, 0.8711, 0.4235], ["Sb", 0.3945, 0.6189, 0.4272], ["Sb", 0.6246, 0.3772, 0.4363], ["Sb", 0.8926, 0.1297, 0.428], ["Sb", 0.6367, 0.8559, 0.4236], ["Sb", 0.8852, 0.6231, 0.4262], ["Ga", 0.0047, 0.253, 0.3764], ["In", 0.25, 0.001, 0.3768], ["Ga", 0.9947, 0.7474, 0.3761], ["In", 0.259, 0.5103, 0.3763], ["Ga", 0.5122, 0.2638, 0.3772], ["In", 0.7578, 0.0027, 0.3782], ["Ga", 0.4962, 0.748, 0.378], ["In", 0.7494, 0.4962, 0.3794], ["Sb", 0.1164, 0.125, 0.3292], ["Sb", 0.3836, 0.375, 0.3292], ["Sb", 0.1164, 0.625, 0.3292], ["Sb", 0.3836, 0.875, 0.3292], ["Sb", 0.6164, 0.125, 0.3292], ["Sb", 0.8836, 0.375, 0.3292], ["Sb", 0.6164, 0.625, 0.3292], ["Sb", 0.8836, 0.875, 0.3292], ["Ga", 0.0, 0.0, 0.2822], ["In", 0.25, 0.25, 0.2822], ["Ga", 0.0, 0.5, 0.2822], ["In", 0.25, 0.75, 0.2822], ["Ga", 0.5, 0.0, 0.2822], ["In", 0.75, 0.25, 0.2822], ["Ga", 0.5, 0.5, 0.2822], ["In", 0.75, 0.75, 0.2822], ["Sb", 0.1164, 0.375, 0.2351], ["Sb", 0.3836, 0.125, 0.2351], ["Sb", 0.1164, 0.875, 0.2351], ["Sb", 0.3836, 0.625, 0.2351], ["Sb", 0.6164, 0.375, 0.2351], ["Sb", 0.8836, 0.125, 0.2351], ["Sb", 0.6164, 0.875, 0.2351], ["Sb", 0.8836, 0.625, 0.2351], ["Ga", 0.0, 0.25, 0.1881], ["In", 0.25, 0.0, 0.1881], ["Ga", 0.0, 0.75, 0.1881], ["In", 0.25, 0.5, 0.1881], ["Ga", 0.5, 0.25, 0.1881], ["In", 0.75, 0.0, 0.1881], ["Ga", 0.5, 0.75, 0.1881], ["In", 0.75, 0.5, 0.1881], ["Sb", 0.1164, 0.125, 0.1411], ["Sb", 0.3836, 0.375, 0.1411], ["Sb", 0.1164, 0.625, 0.1411], ["Sb", 0.3836, 0.875, 0.1411], ["Sb", 0.6164, 0.125, 0.1411], ["Sb", 0.8836, 0.375, 0.1411], ["Sb", 0.6164, 0.625, 0.1411], ["Sb", 0.8836, 0.875, 0.1411], ["Ga", 0.0055, 0.9953, 0.095], ["In", 0.2447, 0.2552, 0.0925], ["Ga", 0.9969, 0.5047, 0.0944], ["In", 0.2507, 0.7498, 0.0921], ["Ga", 0.4925, 0.0088, 0.0943], ["In", 0.7433, 0.2575, 0.0968], ["Ga", 0.4975, 0.5056, 0.0932], ["In", 0.7393, 0.7585, 0.0943], ["Sb", 0.1068, 0.3785, 0.0439], ["Sb", 0.3897, 0.1427, 0.0449], ["Sb", 0.1201, 0.8793, 0.0435], ["Sb", 0.393, 0.6385, 0.0402], ["Sb", 0.6276, 0.3919, 0.0489], ["Sb", 0.8807, 0.1258, 0.0556], ["Sb", 0.6079, 0.8879, 0.0465], ["Sb", 0.8737, 0.6302, 0.0501], ["Ga", 0.975, 0.2449, 0.0039], ["In", 0.2813, 0.991, 0.0004], ["Ga", 0.9578, 0.7853, 0.0062], ["In", 0.2328, 0.5235, 0.0024], ["Ga", 0.5283, 0.2661, 0.0002], ["In", 0.7099, 0.0622, 0.0112], ["Ga", 0.4987, 0.7849, 0.9896], ["In", 0.8014, 0.4637, 0.9997], ["O", 0.6591, 0.0935, 0.8463], ["O", 0.8493, 0.1656, 0.906], ["Y", 0.4831, 0.1507, 0.829], ["O", 0.9873, 0.4309, 0.5052], ["O", 0.4891, 0.484, 0.7963], ["Y", 0.5032, 0.5841, 0.5977], ["O", 0.4769, 0.9404, 0.5745], ["O", 0.2951, 0.203, 0.6932], ["O", 0.3795, 0.1824, 0.7675], ["Y", 0.681, 0.6125, 0.9048], ["O", 0.0586, 0.2973, 0.8059], ["O", 0.6756, 0.0556, 0.576], ["O", 0.0073, 0.6546, 0.703], ["Y", 0.2673, 0.9182, 0.7552], ["Y", 0.1924, 0.6311, 0.7297], ["O", 0.7526, 0.9949, 0.6556], ["Y", 0.5001, 0.3428, 0.7514], ["Y", 0.4616, 0.8044, 0.5323], ["O", 0.4896, 0.346, 0.954], ["O", 0.8176, 0.914, 0.8913], ["Y", 0.0473, 0.2633, 0.5039], ["O", 0.8848, 0.0872, 0.8081], ["O", 0.7935, 0.5321, 0.7141], ["O", 0.0544, 0.2116, 0.5642], ["Y", 0.7483, 0.1815, 0.7946], ["Y", 0.9636, 0.192, 0.8515], ["Si", 0.9698, 0.7482, 0.734], ["Si", 0.208, 0.8067, 0.6612], ["Y", 0.6597, 0.126, 0.9119], ["Si", 0.6102, 0.3768, 0.5743], ["O", 0.2475, 0.8577, 0.8164], ["Y", 0.2114, 0.1859, 0.7989], ["O", 0.9115, 0.636, 0.8239], ["Y", 0.995, 0.9944, 0.7764], ["O", 0.9836, 0.9459, 0.5195], ["O", 0.5538, 0.6467, 0.4965], ["O", 0.7668, 0.4877, 0.874], ["Si", 0.0135, 0.1474, 0.6035], ["Y", 0.639, 0.0885, 0.6911], ["O", 0.8641, 0.3926, 0.6613], ["Y", 0.12, 0.1581, 0.6945], ["O", 0.8665, 0.3176, 0.9807], ["O", 0.8075, 0.3004, 0.8367], ["O", 0.6507, 0.3928, 0.726], ["O", 0.6699, 0.586, 0.6371], ["Y", 0.3394, 0.4772, 0.8314], ["O", 0.5718, 0.736, 0.5777], ["O", 0.2762, 0.3527, 0.6126], ["O", 0.4527, 0.3223, 0.8513], ["O", 0.9657, 0.0794, 0.6949], ["Si", 0.1207, 0.4074, 0.7975], ["O", 0.8786, 0.8806, 0.9803], ["O", 0.186, 0.5606, 0.9473], ["Y", 0.7497, 0.203, 0.595], ["Y", 0.9577, 0.4163, 0.6079], ["O", 0.0378, 0.7433, 0.5736], ["O", 0.6067, 0.7959, 0.6654], ["O", 0.7751, 0.8588, 0.5779], ["O", 0.1059, 0.8694, 0.642], ["O", 0.0141, 0.6891, 0.9695], ["Si", 0.5864, 0.4001, 0.9286], ["O", 0.4554, 0.9591, 0.4987], ["O", 0.2489, 0.4985, 0.6922], ["O", 0.9181, 0.2192, 0.6209], ["O", 0.2054, 0.3195, 0.5216], ["Y", 0.6671, 0.9187, 0.8505], ["O", 0.2553, 0.6048, 0.7897], ["Y", 0.4737, 0.863, 0.692], ["O", 0.7026, 0.2336, 0.6564], ["Y", 0.4076, 0.2967, 0.6473], ["Y", 0.3666, 0.999, 0.6169], ["O", 0.8121, 0.6626, 0.5277], ["O", 0.2076, 0.6975, 0.865], ["O", 0.3588, 0.1586, 0.5247], ["O", 0.1335, 0.1014, 0.4894], ["O", 0.9109, 0.5054, 0.9497], ["O", 0.1228, 0.1437, 0.6287], ["O", 0.3897, 0.4299, 0.4974], ["O", 0.3952, 0.1643, 0.606], ["O", 0.7342, 0.4946, 0.7918], ["O", 0.5902, 0.931, 0.9077], ["O", 0.1761, 0.2631, 0.9263], ["O", 0.5406, 0.3955, 0.6154], ["O", 0.7498, 0.0217, 0.9543], ["O", 0.5772, 0.9661, 0.7361], ["Y", 0.7281, 0.8516, 0.9443], ["Y", 0.1218, 0.4333, 0.9043], ["O", 0.7223, 0.736, 0.8594], ["O", 0.2862, 0.8247, 0.5174], ["Y", 0.832, 0.9928, 0.5477], ["O", 0.598, 0.7318, 0.9552], ["O", 0.4077, 0.7152, 0.8376], ["O", 0.3958, 0.5665, 0.6461], ["O", 0.3228, 0.8524, 0.648], ["O", 0.1608, 0.0571, 0.7512], ["Y", 0.0927, 0.6468, 0.8185], ["O", 0.4774, 0.1257, 0.9001], ["O", 0.9011, 0.574, 0.5946], ["Y", 0.2818, 0.0068, 0.5069], ["O", 0.0523, 0.4996, 0.6495], ["O", 0.6137, 0.1656, 0.9796], ["Y", 0.2251, 0.5214, 0.6237], ["Si", 0.7535, 0.446, 0.7467], ["O", 0.0724, 0.4881, 0.7644], ["Y", 0.467, 0.6567, 0.7757], ["O", 0.0067, 0.8735, 0.8269], ["Y", 0.7214, 0.6886, 0.6918], ["O", 0.7556, 0.1443, 0.7328], ["Y", 0.8894, 0.4535, 0.829], ["O", 0.8336, 0.1725, 0.5322], ["O", 0.8536, 0.7552, 0.6496], ["Si", 0.938, 0.6246, 0.9378], ["Y", 0.2409, 0.4958, 0.5281], ["O", 0.4004, 0.8891, 0.9723], ["O", 0.2186, 0.8078, 0.7103], ["O", 0.8308, 0.6934, 0.9296], ["O", 0.2408, 0.069, 0.9459], ["Y", 0.6331, 0.9085, 0.6134], ["O", 0.5935, 0.2643, 0.7968], ["O", 0.7328, 0.3811, 0.5901], ["O", 0.8462, 0.7312, 0.746], ["Y", 0.9858, 0.6097, 0.538], ["Y", 0.7602, 0.6885, 0.59], ["O", 0.514, 0.9931, 0.6533], ["O", 0.973, 0.8728, 0.7219], ["O", 0.5763, 0.4751, 0.5463], ["O", 0.0458, 0.8605, 0.9088], ["Y", 0.524, 0.0999, 0.5453], ["O", 0.3672, 0.0164, 0.7169], ["O", 0.1057, 0.4795, 0.8384], ["Y", 0.8656, 0.2263, 0.6931], ["Si", 0.3826, 0.1431, 0.7205], ["O", 0.3844, 0.629, 0.7205], ["O", 0.499, 0.9769, 0.8135], ["Y", 0.133, 0.9505, 0.862], ["O", 0.0481, 0.1444, 0.9735], ["O", 0.1098, 0.5078, 0.5719], ["O", 0.6335, 0.835, 0.7949], ["O", 0.1866, 0.6839, 0.6504], ["O", 0.1295, 0.6005, 0.4905], ["O", 0.6233, 0.0947, 0.49], ["O", 0.3066, 0.1508, 0.8498], ["Y", 0.7443, 0.6812, 0.7935], ["Y", 0.6191, 0.3957, 0.8398], ["Y", 0.4245, 0.9669, 0.9129], ["O", 0.0663, 0.0891, 0.9018], ["Y", 0.2418, 0.2134, 0.5757], ["O", 0.0674, 0.7324, 0.7653], ["Y", 0.9182, 0.0147, 0.9324], ["O", 0.0294, 0.2932, 0.7048], ["Y", 0.0896, 0.9023, 0.5733], ["Si", 0.5388, 0.9067, 0.7758], ["O", 0.683, 0.46, 0.9527], ["Y", 0.0056, 0.6736, 0.6354], ["O", 0.232, 0.0098, 0.5689], ["Y", 0.3528, 0.2632, 0.8985], ["O", 0.6484, 0.3062, 0.9039], ["O", 0.0907, 0.0809, 0.8241], ["Y", 0.9745, 0.4587, 0.7072], ["O", 0.8507, 0.3626, 0.7513], ["Y", 0.9091, 0.938, 0.6635], ["Y", 0.9099, 0.7787, 0.8685], ["O", 0.0142, 0.6328, 0.8981], ["O", 0.3426, 0.5763, 0.5685], ["O", 0.5985, 0.259, 0.5569], ["O", 0.4928, 0.1974, 0.7044], ["Y", 0.8279, 0.3455, 0.9142], ["O", 0.5519, 0.4892, 0.8962], ["O", 0.2432, 0.3691, 0.7936], ["O", 0.974, 0.3591, 0.8827], ["O", 0.6217, 0.6622, 0.748], ["Si", 0.1361, 0.1452, 0.937], ["Y", 0.1484, 0.7263, 0.925], ["O", 0.965, 0.0257, 0.5972], ["Si", 0.3028, 0.7781, 0.8492], ["O", 0.4382, 0.8333, 0.7594], ["Y", 0.6958, 0.4214, 0.6581], ["Si", 0.374, 0.529, 0.6908], ["O", 0.4405, 0.4222, 0.6983], ["O", 0.3021, 0.8589, 0.8886], ["O", 0.2798, 0.4165, 0.8859]]}, "structure_after_r2scan": {"lattice_angstrom": [[12.697, 0.0, 0.0], [0.0, 12.697, 0.0], [0.0, 0.0, 33.748]], "sites_fractional": [["Ga", 0.0272, 0.0029, 0.4716], ["In", 0.3279, 0.2697, 0.4797], ["Ga", 0.0372, 0.493, 0.4583], ["In", 0.2316, 0.7204, 0.4679], ["Ga", 0.533, 0.0061, 0.4561], ["In", 0.7367, 0.204, 0.4814], ["Ga", 0.5167, 0.4917, 0.4922], ["In", 0.7135, 0.6794, 0.4794], ["Sb", 0.1459, 0.3531, 0.4183], ["Sb", 0.396, 0.1318, 0.4186], ["Sb", 0.1153, 0.865, 0.4223], ["Sb", 0.394, 0.6159, 0.4254], ["Sb", 0.6266, 0.369, 0.4359], ["Sb", 0.8922, 0.1243, 0.4264], ["Sb", 0.6367, 0.8504, 0.4234], ["Sb", 0.8866, 0.6191, 0.4254], ["Ga", 0.0022, 0.2509, 0.3759], ["In", 0.2493, 0.9997, 0.3772], ["Ga", 0.9931, 0.7455, 0.3756], ["In", 0.2566, 0.5079, 0.3759], ["Ga", 0.5127, 0.263, 0.377], ["In", 0.755, 0.9991, 0.3782], ["Ga", 0.4956, 0.7471, 0.3773], ["In", 0.7481, 0.4932, 0.3796], ["Sb", 0.1164, 0.125, 0.3292], ["Sb", 0.3836, 0.375, 0.3292], ["Sb", 0.1164, 0.625, 0.3292], ["Sb", 0.3836, 0.875, 0.3292], ["Sb", 0.6164, 0.125, 0.3292], ["Sb", 0.8836, 0.375, 0.3292], ["Sb", 0.6164, 0.625, 0.3292], ["Sb", 0.8836, 0.875, 0.3292], ["Ga", 0.0, 0.0, 0.2822], ["In", 0.25, 0.25, 0.2822], ["Ga", 0.0, 0.5, 0.2822], ["In", 0.25, 0.75, 0.2822], ["Ga", 0.5, 0.0, 0.2822], ["In", 0.75, 0.25, 0.2822], ["Ga", 0.5, 0.5, 0.2822], ["In", 0.75, 0.75, 0.2822], ["Sb", 0.1164, 0.375, 0.2351], ["Sb", 0.3836, 0.125, 0.2351], ["Sb", 0.1164, 0.875, 0.2351], ["Sb", 0.3836, 0.625, 0.2351], ["Sb", 0.6164, 0.375, 0.2351], ["Sb", 0.8836, 0.125, 0.2351], ["Sb", 0.6164, 0.875, 0.2351], ["Sb", 0.8836, 0.625, 0.2351], ["Ga", 0.0, 0.25, 0.1881], ["In", 0.25, 0.0, 0.1881], ["Ga", 0.0, 0.75, 0.1881], ["In", 0.25, 0.5, 0.1881], ["Ga", 0.5, 0.25, 0.1881], ["In", 0.75, 0.0, 0.1881], ["Ga", 0.5, 0.75, 0.1881], ["In", 0.75, 0.5, 0.1881], ["Sb", 0.1164, 0.125, 0.1411], ["Sb", 0.3836, 0.375, 0.1411], ["Sb", 0.1164, 0.625, 0.1411], ["Sb", 0.3836, 0.875, 0.1411], ["Sb", 0.6164, 0.125, 0.1411], ["Sb", 0.8836, 0.375, 0.1411], ["Sb", 0.6164, 0.625, 0.1411], ["Sb", 0.8836, 0.875, 0.1411], ["Ga", 0.0045, 0.9959, 0.0949], ["In", 0.245, 0.2545, 0.0921], ["Ga", 0.9966, 0.5046, 0.0939], ["In", 0.251, 0.7487, 0.0914], ["Ga", 0.4923, 0.0082, 0.0939], ["In", 0.7432, 0.2573, 0.0968], ["Ga", 0.4977, 0.5054, 0.0928], ["In", 0.7401, 0.7566, 0.0938], ["Sb", 0.1041, 0.375, 0.0431], ["Sb", 0.3873, 0.1395, 0.0434], ["Sb", 0.1173, 0.8779, 0.0429], ["Sb", 0.3903, 0.6346, 0.0386], ["Sb", 0.6254, 0.3889, 0.0478], ["Sb", 0.8782, 0.1238, 0.055], ["Sb", 0.606, 0.885, 0.046], ["Sb", 0.8715, 0.6259, 0.0485], ["Ga", 0.9721, 0.2416, 0.0027], ["In", 0.2776, 0.9871, 0.9995], ["Ga", 0.9564, 0.7814, 0.0051], ["In", 0.2296, 0.5192, 0.0005], ["Ga", 0.5253, 0.2605, 0.9991], ["In", 0.7086, 0.058, 0.0101], ["Ga", 0.4948, 0.781, 0.9893], ["In", 0.7984, 0.4579, 0.9977], ["O", 0.6527, 0.0861, 0.8453], ["O", 0.8426, 0.159, 0.9041], ["Y", 0.4766, 0.1441, 0.8286], ["O", 0.9854, 0.4219, 0.5025], ["O", 0.4849, 0.477, 0.7948], ["Y", 0.4985, 0.5742, 0.5965], ["O", 0.4722, 0.9323, 0.5732], ["O", 0.2908, 0.1946, 0.6909], ["O", 0.3731, 0.1758, 0.7658], ["Y", 0.676, 0.6061, 0.9037], ["O", 0.0527, 0.2895, 0.804], ["O", 0.6731, 0.0473, 0.5742], ["O", 0.9996, 0.6472, 0.7015], ["Y", 0.2626, 0.912, 0.754], ["Y", 0.1857, 0.6225, 0.7287], ["O", 0.7481, 0.9855, 0.6539], ["Y", 0.4947, 0.3347, 0.7505], ["Y", 0.4582, 0.797, 0.5313], ["O", 0.4857, 0.3405, 0.9531], ["O", 0.811, 0.9069, 0.8901], ["Y", 0.0435, 0.2546, 0.5036], ["O", 0.8795, 0.0802, 0.8065], ["O", 0.7841, 0.524, 0.7117], ["O", 0.052, 0.202, 0.5635], ["Y", 0.7412, 0.1725, 0.7939], ["Y", 0.9575, 0.1853, 0.8501], ["Si", 0.9624, 0.7395, 0.7332], ["Si", 0.2007, 0.7991, 0.6608], ["Y", 0.6545, 0.1189, 0.9108], ["Si", 0.6071, 0.3682, 0.5727], ["O", 0.2429, 0.8548, 0.8154], ["Y", 0.2057, 0.1788, 0.7979], ["O", 0.9051, 0.6287, 0.8224], ["Y", 0.9909, 0.9869, 0.7756], ["O", 0.9819, 0.9396, 0.5179], ["O", 0.5553, 0.6358, 0.4925], ["O", 0.76, 0.4813, 0.872], ["Si", 0.0103, 0.1381, 0.6027], ["Y", 0.635, 0.0807, 0.6896], ["O", 0.8587, 0.384, 0.66], ["Y", 0.1155, 0.1512, 0.6933], ["O", 0.8634, 0.3119, 0.9786], ["O", 0.8013, 0.2937, 0.8347], ["O", 0.6461, 0.3814, 0.7247], ["O", 0.6645, 0.5768, 0.635], ["Y", 0.3362, 0.466, 0.8305], ["O", 0.567, 0.7252, 0.5752], ["O", 0.2732, 0.345, 0.6107], ["O", 0.444, 0.3171, 0.8497], ["O", 0.9612, 0.0724, 0.6926], ["Si", 0.1148, 0.4, 0.7962], ["O", 0.876, 0.8749, 0.9784], ["O", 0.1811, 0.5565, 0.9455], ["Y", 0.7472, 0.1947, 0.5936], ["Y", 0.9528, 0.4077, 0.6072], ["O", 0.0342, 0.7349, 0.5721], ["O", 0.5996, 0.7863, 0.6628], ["O", 0.7683, 0.849, 0.5745], ["O", 0.0977, 0.8603, 0.6411], ["O", 0.0097, 0.6847, 0.968], ["Si", 0.5816, 0.3939, 0.9273], ["O", 0.4523, 0.9517, 0.497], ["O", 0.2429, 0.4893, 0.691], ["O", 0.9152, 0.2112, 0.6195], ["O", 0.2028, 0.3096, 0.52], ["Y", 0.6614, 0.9115, 0.8497], ["O", 0.2508, 0.5974, 0.7885], ["Y", 0.469, 0.8552, 0.6906], ["O", 0.6985, 0.2243, 0.6546], ["Y", 0.4036, 0.2888, 0.6461], ["Y", 0.3624, 0.9914, 0.6162], ["O", 0.8098, 0.6502, 0.5263], ["O", 0.2016, 0.6949, 0.8635], ["O", 0.3554, 0.1492, 0.5232], ["O", 0.1326, 0.0952, 0.4876], ["O", 0.9058, 0.5007, 0.9481], ["O", 0.1198, 0.1328, 0.6277], ["O", 0.3873, 0.4206, 0.4949], ["O", 0.3924, 0.1562, 0.6043], ["O", 0.7277, 0.4872, 0.7898], ["O", 0.5851, 0.9276, 0.9069], ["O", 0.1698, 0.2569, 0.9254], ["O", 0.5368, 0.3862, 0.6136], ["O", 0.7459, 0.0159, 0.9533], ["O", 0.5731, 0.9568, 0.7342], ["Y", 0.7236, 0.8457, 0.9439], ["Y", 0.1147, 0.4276, 0.9032], ["O", 0.7159, 0.7286, 0.8581], ["O", 0.2845, 0.8158, 0.5152], ["Y", 0.8285, 0.9834, 0.5462], ["O", 0.5925, 0.7285, 0.954], ["O", 0.4026, 0.7131, 0.8362], ["O", 0.3895, 0.5554, 0.6446], ["O", 0.3147, 0.8463, 0.6472], ["O", 0.1554, 0.0506, 0.7498], ["Y", 0.0874, 0.6399, 0.8178], ["O", 0.4713, 0.1209, 0.8991], ["O", 0.8979, 0.5656, 0.5931], ["Y", 0.2784, 0.9976, 0.5063], ["O", 0.0472, 0.4921, 0.6482], ["O", 0.6126, 0.162, 0.9783], ["Y", 0.2185, 0.5124, 0.623], ["Si", 0.7475, 0.4382, 0.745], ["O", 0.0686, 0.4802, 0.7625], ["Y", 0.4575, 0.6499, 0.7744], ["O", 0.0017, 0.8664, 0.8258], ["Y", 0.7133, 0.6807, 0.6902], ["O", 0.7497, 0.1381, 0.7316], ["Y", 0.8841, 0.4472, 0.8276], ["O", 0.8311, 0.1643, 0.5304], ["O", 0.8464, 0.7471, 0.6472], ["Si", 0.9338, 0.62, 0.9366], ["Y", 0.2381, 0.4858, 0.5276], ["O", 0.3968, 0.8857, 0.9717], ["O", 0.2095, 0.801, 0.7097], ["O", 0.8258, 0.6877, 0.9283], ["O", 0.2341, 0.0628, 0.945], ["Y", 0.6294, 0.9006, 0.612], ["O", 0.587, 0.2568, 0.7962], ["O", 0.7297, 0.3727, 0.5886], ["O", 0.8386, 0.7214, 0.7445], ["Y", 0.9829, 0.6003, 0.5373], ["Y", 0.7553, 0.6788, 0.5884], ["O", 0.5101, 0.9846, 0.6516], ["O", 0.965, 0.8644, 0.7213], ["O", 0.5727, 0.4662, 0.5445], ["O", 0.0404, 0.8546, 0.9075], ["Y", 0.5201, 0.0924, 0.5445], ["O", 0.3624, 0.0091, 0.7152], ["O", 0.0964, 0.4719, 0.8368], ["Y", 0.8611, 0.2186, 0.6921], ["Si", 0.3777, 0.1358, 0.719], ["O", 0.3774, 0.6217, 0.7187], ["O", 0.4921, 0.9725, 0.8109], ["Y", 0.1276, 0.9448, 0.8612], ["O", 0.0412, 0.1386, 0.9721], ["O", 0.1056, 0.4968, 0.5704], ["O", 0.6277, 0.8291, 0.7938], ["O", 0.1809, 0.6763, 0.6495], ["O", 0.1295, 0.5915, 0.4889], ["O", 0.6182, 0.0898, 0.4883], ["O", 0.3002, 0.1448, 0.8488], ["Y", 0.7363, 0.6731, 0.7922], ["Y", 0.6141, 0.3895, 0.8385], ["Y", 0.4193, 0.9619, 0.9126], ["O", 0.0609, 0.0834, 0.9005], ["Y", 0.2388, 0.2048, 0.5747], ["O", 0.0599, 0.7226, 0.7644], ["Y", 0.9131, 0.008, 0.9312], ["O", 0.0243, 0.2861, 0.7027], ["Y", 0.0848, 0.8945, 0.5728], ["Si", 0.5331, 0.8999, 0.7743], ["O", 0.6792, 0.4535, 0.951], ["Y", 0.9995, 0.6663, 0.6343], ["O", 0.2286, 0.9991, 0.5678], ["Y", 0.3457, 0.2567, 0.8975], ["O", 0.6418, 0.2999, 0.902], ["O", 0.0851, 0.0739, 0.8228], ["Y", 0.9684, 0.4515, 0.7061], ["O", 0.8474, 0.3584, 0.7493], ["Y", 0.9052, 0.9294, 0.6629], ["Y", 0.904, 0.7716, 0.8673], ["O", 0.009, 0.6275, 0.8966], ["O", 0.3399, 0.5687, 0.5664], ["O", 0.5962, 0.2509, 0.5547], ["O", 0.4882, 0.1894, 0.7028], ["Y", 0.8215, 0.3382, 0.9124], ["O", 0.5463, 0.4829, 0.8949], ["O", 0.2374, 0.3618, 0.7925], ["O", 0.9675, 0.3521, 0.881], ["O", 0.613, 0.6566, 0.7463], ["Si", 0.1298, 0.1391, 0.9362], ["Y", 0.1444, 0.7222, 0.9238], ["O", 0.9601, 0.0176, 0.5958], ["Si", 0.2976, 0.7749, 0.8482], ["O", 0.4325, 0.8266, 0.7577], ["Y", 0.6905, 0.4127, 0.657], ["Si", 0.3676, 0.5203, 0.6896], ["O", 0.4356, 0.4144, 0.6973], ["O", 0.2967, 0.8548, 0.8878], ["O", 0.2715, 0.4094, 0.8846]]}, "definitions": "The barrier for holes is the channel's valence edge less the insulator's, and that for electrons is the insulator's conduction edge less the channel's. By our own rule, the glass's valence edge passes over one filled level for every 20 anions, which in oxides usually puts it 0.2 to 0.7 eV under the highest, and with nitrogen can put it further. Its conduction edge passes over up to as many empty levels that are spread over fewer than ten atoms.", "notes_on_the_results": {"caveats": ["The channel has next to no gap in this calculation, and any that the real one has would lower the barrier for electrons."]}, "run_times": ["r²SCAN and HSE06 on the channel's crystal in our DFT code (8 atoms): 296 s on 16 vCPUs (Intel Xeon).", "melt, quench and vibrations of the glass with PET-MAD, 6 runs (104 atoms): 2,905 to 3,006 s each on 4 vCPUs (AMD EPYC).", "r²SCAN relaxation of the glass in our DFT code, 6 runs (104 atoms): 149 to 583 s each on 16 vCPUs (AMD EPYC, Intel Xeon).", "levels of the glass in our DFT code, once with HSE06 and twice with dielectric-dependent PBE0, 6 runs (104 atoms): 224 to 432 s each on 16 vCPUs (AMD EPYC, Intel Xeon).", "melt and quench of the insulator on the channel with PET-MAD, 10 runs (269 atoms): 813 to 1,860 s each on 16 vCPUs (AMD EPYC).", "r²SCAN relaxation of the stack in our DFT code, 10 runs (269 atoms): 345 to 575 s each on 16 vCPUs (AMD EPYC, Intel Xeon)."]}